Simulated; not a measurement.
{"formula": "NiMnTaO6", "space_group": "P4_2nm", "property": "plasma frequency and Fermi velocity", "method": {"name": "r²SCAN+U (U = 2.4 eV on Ni and 1.7 eV on Mn)", "program": "The DFT code and BoltzTraP2 26.3.1", "known_error": "In our tests on 28 metals, its plasma frequencies missed the measured ones by 13% in the median and were mostly too high, most of all in the magnets Fe and FeSn, at 1.7 and 2.6 times the measured."}, "notes": ["BoltzTraP2 interpolated the bands from 288 irreducible k-points. The sums over the Fermi surface are at 300 K, without spin–orbit coupling. The plasma frequency is Drude's, unscreened. All electrons are taken to have one mean free path λ, which isn't calculated. Correlations that make electrons heavier are left out.", "These figures depend on the U, and this method can leave a real Mott insulator metallic.", "These are the figures of the magnetic order that is given, and can change much with that order.", "The remaining notes are on the crystal's structure and ground state.", "r²SCAN+U can choose the wrong magnetic order, or give one to a crystal that really has none."], "caution": "Some of these results are doubtful; see the notes after them.", "values": {"plasma_frequency_eV": 0.35, "rms_fermi_velocity_1e5_m_per_s": 1.32, "resistivity_times_mean_free_path_1e-16_ohm_m2": 596, "lowest_plasma_frequency_eV": 0.32, "highest_plasma_frequency_eV": 0.4, "resistivity_times_mean_free_path_along_best_axis_1e-16_ohm_m2": 490, "resistivity_times_mean_free_path_along_worst_axis_1e-16_ohm_m2": 668, "spin_polarisation_of_current_percent": 86}, "structure": {"cell": {"a": 4.574, "c": 8.8}, "sites": [["Ni", "2a", 0, 0, 0], ["Mn", "2a", 0, 0, 0.334], ["Ta", "2a", 0, 0, 0.6673], ["O", "4c", 0.1908, 0.1908, 0.4942], ["O", "4c", 0.1894, 0.1894, 0.1677], ["O", "4c", 0.2038, 0.2038, 0.8325]], "relaxed_in": "r²SCAN+U (U = 2.4 eV on Ni and 1.7 eV on Mn)", "starting_structure": "a calculated one from the Alexandria database"}, "ground_state": {"method": "r²SCAN+U", "program": "dft", "energy_above_hull_meV_per_atom": 92, "magnetic_order": "ferromagnetic", "kind_of_order_is_decided_in_this_method": false}, "notes_on_the_results": {"notes": ["The plasma frequency is 0.32 eV in the ab plane and 0.40 along c, with a root mean square of 0.35.", "The resistivity times λ is 668 × 10⁻¹⁶ Ω m² in the ab plane and 490 along c, with a harmonic mean of 596.", "The mean plasma frequency is 0.33 eV for the majority spin and 0.09 eV for the minority spin, which add in squares. In these sums the two spins have 0.02 and 0.00 states per eV and atom. With one relaxation time, the current's spin polarisation is 86%, in favour of the majority spin.", "In this method it has few carriers, whose number rests on a slight overlap of the bands, so these figures are only rough.", "The remaining notes are on the crystal's structure and ground state.", "The magnetic order is undecided, since the lowest states are too close to rank with confidence.", "The gap depends on the order: in r²SCAN+U and on the same k-points, another state, with opposed spins and no net moment, has a gap of 0.51 eV.", "The crystal comes out as a metal with its U, which suits insulators: a U favours moments, and an order of charges or orbitals that would open a gap can be missed."]}, "run_times": {"this_property": ["r²SCAN+U single point with band energies, 5 runs (18 atoms, 512 k-points, spin-polarised): from 19 s (bands at 50 k-points) to 2.5 min (bands at 320 k-points) on 16 vCPUs, summing to 5.5 min.", "BoltzTraP2, band interpolation and Boltzmann transport, 3 runs (18 atoms, 8 bands): from 3 s (50 irreducible k-points) to 5 s (288 irreducible k-points) on 4 vCPUs (AMD EPYC), summing to 12 s.", "Together these used 89 vCPU-minutes."]}}